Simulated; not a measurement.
{"formula": "K4CeSm3S8", "space_group": "R-3m", "property": "relaxed structure and formation energy", "method": {"name": "r²SCAN+rVV10", "program": "our DFT code", "known_error": "On compounds with a large volume per atom in our tests, it missed measured formation enthalpies by 0.06 eV per atom and volumes by 1.7% on average. Its competing phases and elements may have used any of our builds. Put on one zero, their energies agreed within 0.13 meV per atom in nine of ten, but about one magnetic run in fifty ended in another state."}, "notes": ["A learned potential took the relaxation's first steps, and DFT finished it. No distortion of lower symmetry was looked for, except any that an order of spins or orbitals brings, so the crystal may be unstable against one.", "The hull is built from a list of measured and predicted phases of these elements, in the same method. Most of those were relaxed by a learned potential and then loosely by DFT, which in a few left the potential's cell as it was.", "A label such as K1 counts that element's sites, in the structure's order.", "The formation energy is relative to bcc K, fcc Ce, rhombohedral Sm and orthorhombic S₈.", "Our list of phases has no other structure of this formula, so none was compared.", "Sm is calculated as trivalent, with its 4f electrons held in the core, so their moment and levels are left out. Its PAW file is pslibrary's, regenerated with an added f projector that was set by agreement with VASP.", "Holding 4f in the core leaves false steps in formation energy from one lanthanide to the next. The energy above the hull mostly cancels these steps. r²SCAN leaves the 4f electron of trivalent Ce at the Fermi level, which can make an insulator a metal. A partly filled 4f shell has several states in r²SCAN, and a calculation can end in one that is up to 0.1 eV per atom above the lowest. A frozen 4f shell overstates the lanthanides' contraction. In our r²SCAN tests against measured cells, insulators' volumes were typically 2% too large with Pr or Nd and 1 to 2% too small with Dy to Tm, against 0.5% too large with Y, La or Lu. Sm's empty 4f level may really lie below the conduction band, and narrow the gap.", "Beside the open 4f shell of trivalent Ce, Eu or Yb, the gap in r²SCAN+rVV10 usually opens at the 4f levels, and was 4 to 8 times too narrow in our tests on five oxides.", "r²SCAN+rVV10 can choose the wrong magnetic order, or give one to a crystal that really has none.", "The moment on Ce is the spin alone, without the orbital moment, which opposes the spin and is usually larger."], "caution": "Some of these results are doubtful; see the notes after them.", "structure": {"cell": {"a": 8.274, "c": 21.824}, "sites": [["K", "3a", 0, 0, 0], ["K", "9e", 0.5, 0, 0], ["Ce", "3b", 0, 0, 0.5], ["Sm", "9d", 0.5, 0, 0.5], ["S", "6c", 0, 0, 0.236], ["S", "18h", 0.1646, 0.8354, 0.097]], "relaxed_in": "r²SCAN+rVV10", "before_relaxation": {"source": "a calculated one from the Alexandria database", "space_group": "R-3m", "cell": {"a": 8.331, "c": 22.135}, "sites": [["K", "3a", 0, 0, 0], ["K", "9e", 0.5, 0, 0], ["Ce", "3b", 0, 0, 0.5], ["Sm", "9d", 0.5, 0, 0.5], ["S", "6c", 0, 0, 0.2351], ["S", "18h", 0.1653, 0.8347, 0.0982]]}}, "values": {"formation_energy_eV_per_atom": -2.167, "energy_above_hull_meV_per_atom": 1, "band_gap_eV": 0.66, "density_g_per_cm3": 3.87, "volume_Å3_per_atom": 26.96, "magnetic_order_without_the_4f_moments_of_Sm": "ferromagnetic", "kind_of_order_is_decided_in_this_method": false, "net_moment_without_the_4f_moments_of_Sm_μB_per_formula_unit": 1.0, "dimensions_of_bonding": 3, "is_polar": false, "nearest_neighbours_Å": {"Sm–S": 2.82, "Ce–S": 2.86, "K–S": 3.17}, "neighbours": {"K1": "6 S at 3.17 Å [KS₆ octahedron, angles 80 to 100°]", "K2": "6 S at 3.20 Å [KS₆ octahedron, angles 81 to 99°]", "Ce": "6 S at 2.86 Å [CeS₆ octahedron, angles 86 to 94°]", "Sm": "6 S (4 at 2.82 and 2 at 2.83 Å) [SmS₆ octahedron, angles 86 to 94°]", "S1": "3 Sm at 2.83 Å and 3 K at 3.20 Å", "S2": "2 Sm at 2.82 Å, 1 Ce at 2.86 Å and 3 K (1 at 3.17 and 2 at 3.20 Å)"}, "lowest_mixture_of_other_formulas": [{"formula": "KSmS2", "space_group": "R-3m", "share_of_atoms": 0.75, "formation_energy_eV_per_atom": -2.176, "structure_is_from": "the Materials Project"}, {"formula": "KCeS2", "space_group": "R-3m", "share_of_atoms": 0.25, "formation_energy_eV_per_atom": -2.144, "structure_is_from": "the Materials Project"}], "energy_above_that_mixture_meV_per_atom": 1}, "notes_on_the_results": {"notes": ["Another state ties with parallel spins, which are shown by convention.", "Through its 6 S, Ce shares edges with 6 Sm. Through its 6 S, Sm shares edges with 2 Ce and 4 Sm. That count leaves out K.", "The magnetic order is undecided, since the lowest states are too close to rank with confidence. The spins lie 8.3 Å or more apart and hardly couple, so they would be paramagnetic at all but the lowest temperatures.", "Whether the band gap is direct is left open, since the calculated cell is nearly 4 copies of a smaller one, whose bands it folds together."]}, "run_times": {"relaxation_and_ground_state": ["The learned potential PET-OMat, first guess at the structure, which DFT may not use (16 atoms): 7 s on 4 vCPUs (AMD EPYC).", "Our DFT code, r²SCAN+rVV10 single point, 3 runs (16 atoms, 3×3×3 k-mesh): from 18 s (light settings) to 32 s (spin-polarised) on 4 vCPUs (Intel Xeon), summing to 78 s.", "Our DFT code, r²SCAN+rVV10 single point, 5 runs (spin-polarised): from 13 s (16 atoms, 128 k-points) to 63 s (32 atoms, 64 k-points) on 16 vCPUs (Intel Xeon), summing to 2.5 min.", "Our DFT code, r²SCAN+rVV10 relaxation (16 atoms, 4×4×4 k-mesh, spin-polarised, 6 steps): 95 s on 16 vCPUs (Intel Xeon).", "Our DFT code, r²SCAN+rVV10 single point (16 atoms, 32 k-points, spin-polarised, light settings): 66 s on 4 vCPUs (Intel Xeon).", "Our DFT code, r²SCAN+rVV10 single point (16 atoms, 108 k-points, spin-polarised): 27 s on 16 vCPUs (Intel Xeon).", "Our DFT code, r²SCAN+rVV10 single point with band energies, 2 runs (16 atoms, 128 k-points, spin-polarised): 26 s (bands at 18 k-points) and 28 s (bands at 50 k-points) on 16 vCPUs (Intel Xeon).", "Together these used 97 vCPU-minutes."]}}